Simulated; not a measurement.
{"formula": "SrGa2Si2O8", "space_group": "C2/c", "property": "point defect", "of": {"defect": "Cr on Ga's site", "site": ["Ga", "8f", 0.1301, 0.0713, 0.8804]}, "method": {"name": "HSE06 supercell at one k-point, with the atoms held where r²SCAN left them after a search in PBEsol, and corrected for its size", "program": "VASP 6.6.1, with our DFT code for the band gap and the permittivities, and pydefect 0.10.1 for the correction", "known_error": "Twelve levels of V to Ni in five semiconductors, none an oxide or halide, lay 0.2 eV too near the valence band on average and up to 0.75."}, "notes": ["Only the nearest neighbours are listed, so longer bonds may be left out.", "The remaining notes are on the crystal's structure and ground state.", "A real form can lie above another if it is made at high pressure or temperature. DFT can also misrank two forms, as r²SCAN puts rutile above anatase, and hcp Co above bcc.", "The gap in r²SCAN is typically 20 to 30% too narrow, by our tests."], "caution": "Some of these results are doubtful; see the notes after them.", "values": {"host_band_gap_eV": 5.86, "stable_charges": [2, 1, 0, -1], "transition_levels": [{"charges": "+2/+1", "above_valence_band_eV": 0.56, "below_conduction_band_eV": 5.3}, {"charges": "+1/0", "above_valence_band_eV": 2.88, "below_conduction_band_eV": 2.98}, {"charges": "0/-1", "above_valence_band_eV": 4.56, "below_conduction_band_eV": 1.3}]}, "structure": {"cell": {"a": 13.253, "b": 13.169, "c": 8.504, "beta": 99.93}, "sites": [["Sr", "8f", 0.1842, 0.2463, 0.1993], ["Ga", "8f", 0.0799, 0.3735, 0.5242], ["Ga", "8f", 0.1301, 0.0713, 0.8804], ["Si", "8f", 0.0792, 0.1396, 0.508], ["Si", "8f", 0.1444, 0.4215, 0.9021], ["O", "8f", 0.0439, 0.1339, 0.9973], ["O", "8f", 0.059, 0.3743, 0.9977], ["O", "8f", 0.1076, 0.2503, 0.4405], ["O", "8f", 0.1189, 0.0647, 0.3795], ["O", "8f", 0.1356, 0.4568, 0.392], ["O", "8f", 0.1414, 0.1267, 0.6884], ["O", "8f", 0.1474, 0.3712, 0.729], ["O", "8f", 0.2503, 0.3751, 0.0061]], "relaxed_in": "r²SCAN", "starting_structure": "a measured one from the Crystallography Open Database"}, "ground_state": {"method": "r²SCAN", "program": "our DFT code", "energy_above_hull_meV_per_atom": 19, "magnetic_order": "none"}, "notes_on_the_results": {"notes": ["Charges from +3 to −3 were calculated, in a supercell of 104 atoms whose images lie 11.8 Å apart. There, at one mean-value k-point, away from Γ, VASP relaxed 49 defect structures with PBEsol, and then, with r²SCAN, the best at each charge that the defect held. A relaxation stops, often at its first step in the second functional, once it is predicted to gain under 4 meV more in the first or 8 meV in the second, and that gain is counted. One that runs out of steps may have up to 50 meV left. The size correction (after Kumagai and Oba) uses a static permittivity of 5.7 to 10.9 by axis. Of two sites it is on the one that is lowest at a charge of +3, by 0.34 eV in PBEsol. Its other charges were started only there, and on another site its levels may differ.", "VASP then ran HSE06 on seven of the defect's structures and on the perfect cell, with the atoms held. Those are the states that were stable in r²SCAN or might become so, with any other spin that lay lowest in PBEsol but that neither of the two could hold, and the hybrid hasn't tested any other charge. The valence-band top is the perfect cell's highest level, moved by r²SCAN's step from its k-point to the true top, and the gap of 5.9 eV is HSE06's by our DFT code.", "As the Fermi level rises through the gap, the defect's charge goes from +2 to +1, then 0, then −1. (+2/+1) lies 0.56 eV above the valence-band top and 5.30 eV below the conduction-band bottom. (+1/0) lies 2.88 eV above the valence-band top and 2.98 eV below the conduction-band bottom. (0/−1) lies 4.56 eV above the valence-band top and 1.30 eV below the conduction-band bottom.", "Counting from the valence-band top, the study from r²SCAN's energies, in the same gap, has (+3/+2) at 0.22 eV; (+2/+1) at 1.12 eV; (+1/0) at 3.26 eV; (0/−1) at 4.64 eV; (−1/−2) at 5.59 eV.", "At a charge of +2, with one unpaired electron and 96% of the atoms' spin on one Cr, it has 4 O at 1.68 to 1.74 Å, where Ga had 4 O at 1.80 to 1.85 Å. At a charge of +1, with two unpaired electrons and 96% of the atoms' spin on one Cr, it has 4 O at 1.73 to 1.80 Å, where Ga had 4 O at 1.80 to 1.85 Å. At a charge of 0, with three unpaired electrons and 98% of the atoms' spin on one Cr, it has 4 O at 1.81 to 1.90 Å, where Ga had 4 O at 1.80 to 1.85 Å. At a charge of −1, with four unpaired electrons and 96% of the atoms' spin on one Cr, it has 4 O at 1.91 to 2.12 Å, where Ga had 4 O at 1.80 to 1.85 Å, and lies 0.4 Å off the site.", "At a charge of +3, HSE06 leaves a force of 1.1 eV/Å, net of any in the perfect cell, on an atom of a localised state that misses being stable by 0.46 eV, so that state might gain up to some tenths of an eV by relaxing.", "At a charge of +1, −1, −2 and −3 at least one starting structure didn't settle, or rearranged the whole cell, and is left out. Where Cr has a partly filled d or f shell, its levels are less sure, since its structures and spins come from semilocal functionals, and a hybrid too can misplace such a shell.", "In the study in r²SCAN, the last hole at a charge of +2 is bound hardly more deeply, if at all, than one that traps itself in the perfect crystal, which gains 1.06 eV with its self-interaction avoided. So it may belong or pass to the host, and that charge may not be stable. HSE06 often makes so wide a gap too narrow, by a few tenths of an eV or, in the widest, by over 2 eV, so levels may lie further from one edge or both than is given, and one just inside the true gap may be missed.", "The remaining notes are on the crystal's structure and ground state.", "The crystal lies 19 meV per atom above another structure of this formula, one from the Materials Project in space group P2_1/c."]}, "run_times": {"this_property": ["Our DFT code, r²SCAN single point (52 atoms, 18 k-points): 10 s on 16 vCPUs (AMD EPYC).", "Our DFT code, HSE06 single point (52 atoms, 8 k-points): 2.1 min on 32 vCPUs (AMD EPYC).", "Our DFT code, r²SCAN single point with band energies (52 atoms, 36 k-points, bands at 4 k-points): 16 s on 16 vCPUs (AMD EPYC).", "Our DFT code, r²SCAN DFPT Γ-point phonons, permittivity and Born charges with their ground state (52 atoms, 18 k-points, further k-points of its own for the field's response): 3.8 min on 16 vCPUs (AMD EPYC).", "pydefect, finite-size charge corrections, 51 runs: 2 to 4 s each on 4 vCPUs, summing to 2.1 min.", "Its runs, timed or not, include those on the perfect crystal, and the semilocal search for the defect's structures."]}}